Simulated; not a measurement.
{"property": "migration barrier of a dopant or an impurity", "host": "HfO2", "host_structure": "polar orthorhombic", "guest": "Au", "defect": "interstitial Au", "charge": -1, "unpaired_electrons": 0, "choice_of_charge": "A rough first look in r²SCAN tried the charges +3, +1 and −1. This one was taken as the lowest of those over part of the gap. It needn't be the stable one at a given Fermi level.", "definition": "The highest point of the lowest path that was found on which the guest can travel without end in at least one direction, counted from the defect's lowest form (a form is a relaxed local minimum), at a fixed charge and spin. As for diffusion in equilibrium, the path needn't pass through that form, though a guest that starts there has to get out of it first. The guest may take a host atom's site while that atom stays beside it (within 3.3 Å for the lowest form, unless the path has a lower one, and about 4.7 Å on the way, or 0.3 Å more in the larger cell). It leaves out the energy to form the defect, and any trapping at others.", "method": "Plane-wave PAW DFT in our DFT code, on the host's r²SCAN lattice, with the supercell fixed and all atoms free. Forms were relaxed from many starts and joined by climbing-image elastic bands, in r²SCAN at 420 eV, in 96 sites with one mean-value k-point. The search then went on from its low forms and hops in 288 sites with the Γ point. In all it took 241 relaxations and 190 bands in r²SCAN. r²SCAN's barrier is from single points on the deciding structures, at 520 eV with one mean-value k-point. HSE06's adds to each of those the change from r²SCAN to HSE06 in the 96-site cell, where both relaxed the forms and the bands. HSE06 had no search of its own. The barrier has no spin polarisation. Single points at 420 eV, with the searches' k-points, then tested the lowest form and the highest saddle against r²SCAN's triplet and, if that lay under 2.5 eV above, against a start with opposite spins. Warnings about magnetism can come from those. A charged cell has a uniform background, and no correction, which would nearly cancel in a barrier. There is no zero-point, thermal, spin–orbit or added dispersion term.", "known_errors": "Against measured barriers of interstitials, r²SCAN missed 13 in covalent semiconductors, mostly silicon, by 0.11 eV on average (at worst 0.75 too low); 5 of H, Li and He in TiO₂, SnO₂ and In₂O₃ by 0.42 eV on average (at worst 1.15 too low); and 10 loosely measured ones, most in nitrides, by 0.43 eV on average (at worst 1.15 too low). HSE06 did about as well. None was of a halogen or in HfO₂, ZrO₂ or Al₂O₃, and a measured barrier can include trapping or be along a harder direction. The search can miss a lower form or path. A second one, with other random starts and twice the effort, moved 3 of 97 barriers by over 0.1 eV. VASP, on the same structures, came within 0.02 eV of 18 r²SCAN barriers of closed-shell defects in hosts with a gap, on average, and 0.11 at worst.", "doubts": ["Some of these results are doubtful; see the notes after them."], "migration_barrier_eV": {"r2SCAN": 1.36, "HSE06": 1.3}, "r2SCAN_barrier_is_for_travel": "along [0 0 1]", "directions": {"about": "These are r²SCAN's as relaxed, and those by extent count from form A. Directions and planes are in the conventional cell, and stand for their equivalents, which together may span more dimensions than one path does. All but the lowest had a lighter search, and so are upper bounds.", "r2SCAN_barriers_by_extent_of_travel_eV": {"along [0 0 1]": 1.35, "within the (0 1 0) plane": 1.48, "in all three dimensions": 2.66}}, "path": {"about": "Structures and energies here are r²SCAN's as relaxed, before the final single points, and energies count from form A. A letter stands for all of a form's copies by symmetry, and a hop may be taken either way. Up to five of the lowest forms are listed, with those on the path. Other atoms than those named may lie well off their sites.", "forms": {"A": {"r2SCAN_energy_eV": 0.0, "is": "Au 0.8 Å from a site of O, with a displaced O atom 2.8 Å from it. Nearest to the guest are 8 O at 2.46 to 3.01 Å, 3 Hf at 2.49 to 2.66 Å and 2 Hf at 2.94 to 3.01 Å."}, "B": {"r2SCAN_energy_eV": 0.11, "is": "Au 0.7 Å from a site of O, with a displaced O atom 3.2 Å from it. Nearest to the guest are 3 Hf at 2.47 to 2.64 Å, 6 O at 2.50 to 2.81 Å and 1 Hf at 2.96 Å."}, "C": {"r2SCAN_energy_eV": 0.17, "is": "Au 0.9 Å from a site of O, with a displaced O atom 2.4 Å from it. Nearest to the guest are 8 O at 2.41 to 2.88 Å and at least 4 Hf at 2.47 to 2.75 Å."}, "D": {"r2SCAN_energy_eV": 0.21, "is": "Au between the sites. Nearest to the guest are 7 O at 2.42 to 2.84 Å, 3 Hf at 2.49 to 2.64 Å and at least 2 Hf at 2.95 to 3.01 Å."}, "E": {"r2SCAN_energy_eV": 0.24, "is": "Au 0.9 Å from a site of O, with a displaced O atom 2.8 Å from it. Nearest to the guest are 4 O at 2.37 to 2.62 Å, 5 Hf at 2.47 to 2.95 Å and at least 3 O at 2.83 to 2.87 Å."}, "F": {"r2SCAN_energy_eV": 0.55, "is": "Au 0.6 Å from a site of O, with a displaced O atom 2.7 Å from it. Nearest to the guest are 5 O at 2.53 to 2.67 Å, 3 Hf at 2.54 to 2.57 Å, 2 O at 2.87 to 2.88 Å and at least 2 Hf at 2.97 to 3.06 Å."}}, "hops": [{"hop": 1, "between": ["C", "A"], "largest_moves": "O by 2.0 Å", "r2SCAN_energies_along_it_eV": [0.17, 0.27, 0.45, 0.75, 0.47, 0.1, 0.0]}, {"hop": 2, "between": ["D", "C"], "largest_moves": "O by 1.6 Å and Au by 0.9 Å", "r2SCAN_energies_along_it_eV": [0.21, 0.26, 0.4, 0.62, 0.35, 0.17]}, {"hop": 3, "between": ["D", "F"], "largest_moves": "O by 2.2 Å and Au by 2.2 Å", "r2SCAN_energies_along_it_eV": [0.21, 0.42, 0.66, 0.94, 1.02, 1.35, 1.25, 0.96, 0.63, 0.55], "is_the_highest": true}, {"hop": 4, "between": ["B", "F"], "largest_moves": "O by 1.3 Å", "r2SCAN_energies_along_it_eV": [0.11, 0.24, 0.34, 0.68, 0.6, 0.55]}, {"hop": 5, "between": ["B", "E"], "largest_moves": "O by 1.4 Å", "r2SCAN_energies_along_it_eV": [0.11, 0.25, 0.47, 0.28, 0.24]}, {"hop": 6, "between": ["D", "E"], "largest_moves": "O by 1.6 Å and Au by 0.9 Å", "r2SCAN_energies_along_it_eV": [0.21, 0.59, 0.89, 0.71, 0.42, 0.24]}], "a_sequence_of_hops_that_repeats": [1, 2, 3, 4, 5, 6, 2, 1], "at_the_highest_saddle": "Nearest to the guest are 2 O at 2.41 to 2.44 Å, 3 Hf at 2.47 to 2.65 Å, 3 O at 2.65 to 2.66 Å, 1 Hf at 2.85 Å and 1 O at 2.90 Å."}, "r2SCAN_as_relaxed_by_sites_in_the_supercell_eV": {"96": 1.29, "288": 1.35, "96, for the larger cell's form and saddle": 1.34}, "structures": {"about": "The cells are the host's r²SCAN ones. The atoms are those within 4.5 Å of the guest, in Å from it, as r²SCAN relaxed them. The saddle needn't lie beside the lowest form.", "space_group": "Pca2_1 (29)", "conventional_cell_ang": [[5.246, 0.0, 0.0], [0.0, 5.03, 0.0], [0.0, 0.0, 5.059]], "supercell_ang": [[10.493, 0.0, 10.118], [10.493, 0.0, -10.118], [0.0, 15.091, -10.118]], "lowest_form": ["Au 0.00 0.00 0.00", "O 2.07 0.20 -1.32", "Hf 0.34 2.42 0.47", "O 1.00 -2.07 -1.21", "Hf 0.09 -0.73 -2.50", "O 1.49 -1.63 1.46", "O -1.47 -1.98 -0.97", "Hf -2.53 -0.75 0.35", "O 2.24 1.52 0.73", "O 0.57 1.22 2.55", "O -1.20 -2.12 1.58", "Hf -0.15 -0.66 2.86", "O -1.97 0.22 2.26", "Hf 2.96 -0.43 0.41", "Hf 0.18 -3.11 0.30", "O -3.16 0.99 -0.44", "O -1.27 2.97 -0.97", "O -1.75 0.28 -2.97", "O 0.82 1.01 -3.22", "O -1.19 3.05 1.61", "O 1.40 3.34 -1.04", "Hf 2.56 1.91 -2.34", "Hf -2.65 1.96 -2.27", "O 3.44 0.21 2.42", "Hf 2.50 1.99 2.78", "O 1.42 3.69 1.63", "O -1.08 -2.11 -3.57", "O 1.58 -1.70 -3.62", "Hf -2.73 1.99 2.85", "O -4.02 -1.71 -0.97", "O -3.82 -1.75 1.56", "O 3.89 -2.02 -0.99"], "highest_saddle": ["Au 0.00 0.00 0.00", "O -1.11 0.64 -2.03", "O -0.83 -2.30 0.01", "Hf 0.75 1.90 -1.40", "Hf 1.19 -1.09 1.89", "O 1.66 0.11 -2.06", "O -0.61 -0.05 2.58", "Hf -2.06 -1.12 -1.25", "O -2.62 -0.04 0.49", "Hf -1.82 1.40 1.68", "O 2.79 -0.07 0.78", "O -0.49 2.98 0.03", "O 2.02 -2.45 0.23", "O -0.38 -2.02 -2.44", "O 2.09 2.58 0.04", "O -0.07 -2.49 2.52", "Hf 3.23 -1.04 -1.07", "Hf 0.63 -3.40 -1.08", "O -0.44 2.86 2.59", "O 1.68 -0.07 3.56", "Hf 1.01 -1.03 -3.69", "O 2.22 -2.39 -2.35", "O -0.42 3.10 -2.55", "O -3.31 -2.44 0.10", "Hf -1.62 -3.48 1.48", "O -3.20 2.60 0.14", "O -3.75 -0.09 -1.95", "Hf 0.98 3.89 1.35", "Hf 3.66 1.64 1.37", "O 2.21 2.56 2.60", "Hf 0.56 1.60 4.02", "O 2.32 2.72 -2.52", "Hf -1.63 1.62 -3.75", "O 2.49 -2.41 2.81"]}, "notes_on_the_results": {"doubts": ["In r²SCAN a form with the displaced host atom further from the guest, or the host further rearranged, lies up to 0.1 eV below the lowest compact form. It isn't the zero here, so the barrier may be too low by that much, or the defect may break up before it travels."]}, "warnings_in_any_run_including_those_set_aside": {"cutoff_below_recommended": "The cutoff of 420 eV is below the recommended 500 eV.", "changed_orbitals": "An atom's p, d or f electrons moved to other orbitals or atoms between two SCF runs.", "lost_moment": "An atom or the cell lost its initial magnetic moment.", "neb_end_point": "The first end point is at least 0.068 eV higher than another geometry on the same side of the energy maximum, so the barrier from this end point is underestimated.", "barrier_in_doubt": "The path is highest at an end point, so it has no barrier, to the accuracy of force_tolerance."}, "run_times": ["a first look at one charge, with several r²SCAN relaxations side by side, in our DFT code (97 atoms): 876 s on 16 vCPUs (AMD EPYC).", "a stretch of the search, which is many r²SCAN relaxations and elastic bands, in our DFT code, 9 runs (97 to 289 atoms): 1,501 to 7,195 s each on 16 vCPUs (AMD EPYC).", "r²SCAN single point, in our DFT code, 2 runs (97 atoms): 33 to 35 s each on 16 vCPUs (AMD EPYC).", "r²SCAN single point, at the higher cutoff and on the finer mesh, in our DFT code, 6 runs (289 atoms): 183 to 223 s each on 16 vCPUs (AMD EPYC).", "relaxations in r²SCAN and then in HSE06, in our DFT code, 3 runs (97 atoms): 164 to 167 s each on 16 vCPUs (AMD EPYC).", "elastic bands in r²SCAN and then in HSE06, with their ends' relaxations, in our DFT code, 3 runs (97 atoms): 1,008 to 1,083 s each on 16 vCPUs (AMD EPYC).", "HSE06 single point, in our DFT code (97 atoms): 90 s on 16 vCPUs (AMD EPYC).", "r²SCAN single points that test a closed shell against spin-polarised states, in our DFT code, 3 runs (97 to 289 atoms): 83 to 399 s each on 16 vCPUs (AMD EPYC)."]}